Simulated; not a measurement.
{"formula": "NiIr2Se4", "space_group": "Fd-3m", "property": "electric field gradients and quadrupole couplings", "method": {"name": "r²SCAN", "program": "dft", "known_error": "These runs use's own PAW data, which differ from the ground state's."}, "notes": ["The gradients are for atoms at rest. Vzz is the tensor's principal value of largest size. A coupling is the size of eQVzz/h, for the isotope's tabulated quadrupole moment Q (Stone, IAEA, INDC(NDS)-0833, 2021).", "Spin–orbit coupling is left out, which can move the gradients at and beside Ir. In our tests it moved some heavy elements' by next to nothing, and Bi's in Bi₂Se₃ by over half."], "caution": "Some of these results are doubtful; see the notes after them.", "structure": {"origin_choice": 2, "cell": {"a": 10.207}, "sites": [["Ni", "8a", 0.125, 0.125, 0.125], ["Ir", "16d", 0.5, 0.5, 0.5], ["Se", "32e", 0.2561, 0.2561, 0.2561]], "relaxed_in": "r²SCAN", "starting_structure": "a guess, made by putting other elements into a structure that a learned potential had relaxed, and scaling its cell"}, "values": {"sites": {"Ni": {"Vzz_1e21_V_per_m2": 0.0}, "Ir": {"Vzz_1e21_V_per_m2": -7.48, "asymmetry": 0.0, "Vzz_axis": "along ⟨111⟩", "isotope": "191Ir", "quadrupole_coupling_size_MHz": 148, "highest_NQR_line_MHz": 73.8}, "Se": {"Vzz_1e21_V_per_m2": -3.95, "asymmetry": 0.0}}}, "ground_state": {"method": "r²SCAN", "program": "dft", "energy_above_hull_meV_per_atom": 26, "magnetic_order": "none"}, "notes_on_the_results": {"notes": ["Among the atoms of Ir, Vzz lies along 4 different directions.", "By Löwdin's projections in the DFT code, Ir's d orbitals hold 7.95 electrons, and dxy + dx²−y² − (dxz + dyz)/2 − dz² is −0.15, with z along the axis of Vzz. These counts move charge from anions to cations, so they compare only between sites with like neighbours, and to about 0.03 electron. A positive imbalance makes Vzz more positive, but uneven p orbitals, which aren't counted, often outweigh it.", "The gradient at Ir is less sure than the known error says.", "At Se, a coarser mesh of k-points may change the gradient by up to a quarter, or by 0.04 × 10²¹ V/m² where it is small."]}, "run_times": {"this_property": ["r²SCAN single point with electric field gradients (14 atoms, 9×9×9 k-mesh): 69 s on 4 vCPUs (Intel Xeon).", "r²SCAN single point with electric field gradients on a coarser k-mesh as a check (14 atoms, 7×7×7 k-mesh): 32 s on 4 vCPUs (Intel Xeon).", "r²SCAN single point (14 atoms, 7×7×7 k-mesh): 13 s on 4 vCPUs (AMD EPYC).", "Together these used 7.6 vCPU-minutes."]}}